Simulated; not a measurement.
{"molecule": "MoO2(NMe2)", "what": "The cross section and rate for the ionisation of (dimethylamido)dioxomolybdenum by electrons, with its polarisability, in the gas", "formula": "C2H6MoNO2", "ligands": {"NMe2": "dimethylamido"}, "about": "Each species is calculated as one molecule in vacuum, in its lowest form found. Molecules are chosen to fill series, and some have never been made.", "series": ["The ions of MO2(NMe2), in the gas", "The ions of MoO2X, in the gas", "The ions of MoOₙ(NMe2), in the gas", "The ions of MoO2(NMe2)ₙ, in the gas"], "method": {"structure": "The lowest form found of the neutral, a doublet, from starts that the learned potential OrbMol-v2 proposed. It was relaxed in ωB97X-D3(BJ), in PySCF.", "cross_section": "The binary-encounter-Bethe (BEB) model of Kim and Rudd (Phys. Rev. A 50, 3954), a formula with no fitted constant, on the binding and kinetic energies of Hartree–Fock orbitals from PySCF 2.15.1. Those are in def2-TZVP. The level with the largest share (64%) of the orbital that ωB97X-D3(BJ)'s ion lacks is moved to ωB97M-V's vertical ionisation energy, as is any that lies above that, and the others keep Hartree–Fock's energies, which are often too deep. The rates depend strongly on those levels, so they're rougher than the peak. It's the total over all the ions that a collision gives, but leaves out excitation followed by autoionisation. Orbitals of like energies are listed together. Atoms beyond Ne have that basis uncontracted, and SBKJC core potentials, after Huo and Kim (Chem. Phys. Lett. 319, 576). Ionisation from those cores is left out.", "on_G₀W₀'s_levels": "The same sum, on ωB97X-D3(BJ)'s orbitals in that basis, with their binding energies from PySCF's G₀W₀ (density-fitted, by analytic continuation), and with no level moved. Each estimates a band of the photoelectron spectrum, without spin–orbit coupling, though beyond about 20 eV a real band often breaks up into satellites. Levels that DFT puts deeper than 40 eV only keep DFT's energies, and are marked so. A level's make-up is Löwdin's, in the free atoms' orbitals. Each spin has levels of its own, which only roughly stand for the ion's multiplets.", "dipole_and_polarisability": "ωB97M-V without its VV10 term, in PySCF, with all electrons in x2c-TZVPPall and diffuse functions. The polarisability is the electronic part alone, from the dipole in small static fields."}, "checks_against_measurements": ["On 1 measured peak cross section of a transition metal's compound, BEB on Hartree–Fock's levels is off by 0.30 Å² (2.0%), but that is too few to judge. BEB on G₀W₀'s levels is off by 9.7%.", "The rates, and the cross sections away from the peak, aren't checked.", "On 23 measured first photoelectron bands of transition metals' compounds (mostly closed shells), G₀W₀ is off by a mean of 0.25 eV (2.6%) and at most 0.7 eV, which passes the limit of 5% that was set beforehand. Their deeper levels aren't checked.", "On 16 measured polarisabilities (of hydrides, halides, three metallocenes and OsO4), ωB97M-V is off by a mean of 0.31 Å³ (3.6%), which passes the limit of 6% that was set beforehand, as do its trends. It had no case like this one, so this counts as unchecked."], "vertical_ionisation_energy_eV": {"ωB97M-V": 8.38, "PBE0-D3(BJ)": 8.31, "r²SCAN-D4": 8.16, "B2GP-PLYP-D3(BJ)": 7.96, "CCSD(T)": 8.18}, "Hartree–Fock_orbitals_[binding_eV,kinetic_eV,electrons]": [[9.7, 40.5, 1], [10.7, 47.7, 1, "moved to the ionisation energy"], [11.5, 42.6, 1], [12.2, 47.5, 1], [12.3, 62.2, 1], [13.0, 51.1, 1], [13.1, 57.2, 1], [13.1, 65.2, 1], [13.8, 48.6, 1], [14.3, 58.9, 1], [14.7, 50.7, 1], [15.1, 37.3, 1], [15.1, 46.9, 3], [15.4, 59.3, 2], [15.8, 28.0, 2], [16.2, 54.2, 2], [17.7, 36.4, 2], [17.8, 26.0, 1], [18.2, 27.5, 1], [18.5, 32.3, 2], [23.7, 41.1, 2], [27.0, 37.3, 2], [32.1, 82.3, 1], [32.8, 70.1, 1], [33.4, 84.8, 1], [33.5, 55.6, 2], [34.4, 77.0, 1], [51.1, 51.9, 1], [53.2, 49.6, 2], [55.0, 49.8, 3], [83.9, 33.1, 1], [85.9, 32.9, 1], [307.0, 435.9, 4], [424.6, 601.9, 2], [559.6, 794.6, 4]], "BEB_cross_section_Å²": {"10 eV": 0.145, "12 eV": 0.445, "15 eV": 1.3, "20 eV": 3.9, "30 eV": 8.23, "50 eV": 12.2, "70 eV": 13.5, "100 eV": 13.6, "200 eV": 11.3, "500 eV": 6.93, "1000 eV": 4.27}, "its_peak": {"eV": 86, "Å²": 13.7}, "BEB_rate_coefficient_for_Maxwellian_electrons_m³_per_s": {"kT = 2 eV": {"value": 2.7e-16, "with_the_methods'_highest_and_lowest_ionisation_energies": [2.7e-16, 3.2e-16]}, "kT = 3 eV": {"value": 2.1e-15, "with_the_methods'_highest_and_lowest_ionisation_energies": [2.1e-15, 2.3e-15]}, "kT = 5 eV": {"value": 1.4e-14, "with_the_methods'_highest_and_lowest_ionisation_energies": [1.4e-14, 1.5e-14]}, "kT = 10 eV": {"value": 8.2e-14, "with_the_methods'_highest_and_lowest_ionisation_energies": [8.2e-14, 8.3e-14]}}, "on_G₀W₀'s_levels": {"G₀W₀_levels_[binding_eV,kinetic_eV,electrons,make-up]": [[8.5, 44.0, 1, "52% Mo 4d, 21% O 2p"], [10.0, 45.6, 2, "51% N 2p, 21% O 2p"], [10.7, 66.1, 2, "97% O 2p"], [11.2, 57.5, 2, "63% O 2p"], [12.0, 55.3, 2, "62% O 2p, 26% Mo 4d"], [12.9, 53.8, 3, "55% O 2p, 27% Mo 4d"], [13.1, 54.3, 1, "37% O 2p, 22% Mo 4d"], [13.2, 62.3, 2, "61% O 2p, 26% Mo 4d"], [14.1, 49.9, 2, "43% O 2p, 29% Mo 4d"], [14.2, 33.9, 2, "54% C 2p, 33% H 1s"], [14.9, 29.1, 2, "58% C 2p, 36% H 1s"], [16.3, 36.9, 2, "42% C 2p, 29% N 2p"], [16.6, 27.1, 2, "50% C 2p, 24% H 1s"], [16.9, 32.2, 2, "43% C 2p, 25% N 2p"], [21.1, 42.2, 2, "30% H 1s, 24% C 2s"], [23.9, 38.5, 2, "48% C 2s, 30% H 1s"], [27.0, 85.1, 2, "83% O 2s"], [27.7, 80.4, 2, "76% O 2s"], [28.5, 50.8, 2, "42% N 2s, 23% C 2s"], [46.8, 50.4, 2, "96% Mo 4p", "DFT's"], [47.8, 49.7, 4, "94% Mo 4p", "DFT's"], [74.4, 33.1, 2, "96% Mo 4s", "DFT's"], [281.0, 435.5, 4, "99% C 1s", "DFT's"], [393.4, 601.4, 2, "100% N 1s", "DFT's"], [522.9, 793.9, 4, "100% O 1s", "DFT's"]], "BEB_cross_section_Å²": {"10 eV": 0.122, "12 eV": 0.641, "15 eV": 2.15, "20 eV": 5.5, "30 eV": 10.4, "50 eV": 14.8, "70 eV": 16.0, "100 eV": 15.9, "200 eV": 13.1, "500 eV": 7.92, "1000 eV": 4.86}, "its_peak": {"eV": 82, "Å²": 16.1}, "BEB_rate_coefficient_for_Maxwellian_electrons_m³_per_s": {"kT = 2 eV": 3.9e-16, "kT = 3 eV": 3.1e-15, "kT = 5 eV": 2e-14, "kT = 10 eV": 1.1e-13}, "agreement": "Its first level, at 8.49 eV, is 1% above ωB97M-V's vertical ionisation energy. Its peak is 18% above that on Hartree–Fock's levels, and its rate at kT = 3 eV is 43% above theirs."}, "in_ωB97M-V": {"dipole_moment_D": 5.39, "mean_polarisability_Å³": 12.2}, "atoms_in_ωB97X-D3(BJ)_Å": "Mo 0.000 0.000 0.000; O -0.921 -1.158 0.815; O -0.727 0.853 -1.264; C 2.790 0.527 -0.909; N 1.908 -0.177 0.015; C 2.609 -1.155 0.839; H 3.299 -0.185 -1.568; H 2.221 1.226 -1.522; H 3.550 1.085 -0.351; H 3.116 -1.893 0.208; H 1.908 -1.676 1.492; H 3.362 -0.655 1.459", "run_times": ["ωB97X-D3(BJ) relaxations of a neutral species, with its vibrations, and its single points in four functionals and with spin–orbit coupling, and its ions at that structure, its Hartree–Fock orbitals and its dipole in small fields, in PySCF (12 atoms): 2,138 s on 8 vCPUs (AMD EPYC).", "ωB97X-D3(BJ) single points of a neutral and its cation, with the neutral's Hartree–Fock orbitals and G0W0 levels, in PySCF (12 atoms): 165 s on 4 vCPUs (Intel Xeon)."]}